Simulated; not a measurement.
{"material": "amorphous Ga₂O₃ on GaAs", "family": "amorphous insulators on silicon, germanium and other cubic channels", "design": {"channel": "GaAs", "host": "Ga", "guest": null, "share": 0.5, "nitrogen": 0}, "what": "one periodic stack of amorphous Ga₂O₃ and GaAs(001), with two interfaces", "formula": "Ga110As40O105", "method": "A stack is periodic, with two abrupt interfaces on GaAs(001), and has no native oxide, interlayer, hydrogen or fixed charge. Both of the channel's faces end in Ga. The insulator has just enough extra anions to take the electrons of the faces' cut bonds. The insulator was melted and quenched between the faces by the learned potential PET-MAD, with every mass set to 25 u, under restraints that keep the channel whole, its back bonds free of anions, the anions apart and the film unpolarised. Then r²SCAN relaxed it for up to about eight steps at one k-point, with the channel's inner planes held, and lined up the two sides by the potentials at their atoms. The insulator's edges are medians over 6 cells of the glass alone, which PET-MAD quenched and r²SCAN relaxed. They are from PBE0 with 1/ε∞ of exact exchange, in one snapshot of PET-MAD's zero-point and 300 K vibrations. The channel's edges are HSE06's at r²SCAN's lattice, with the valence edge raised as spin–orbit coupling raises r²SCAN's. The code is our DFT code, but for the channel's lattice and spin–orbit shift and the glass's ε∞, which are VASP's.", "check_against_measurements": {"summary": "This method failed its check, against internal photoemission from one group on 12 channels and photoemission from seven groups on silicon. Between channels, a change in the insulator's conduction edge over the channel's valence edge was 0.68 eV off (root mean square), where 0.5 was allowed and predicting no change gives 0.70. A change of insulator was 0.69 eV off for electrons, against 0.64, and 0.87 for holes, against 0.92. Without silica, both were about twice as far off as predicting no change. Against internal photoemission, the conduction edges of insulators other than silica lay 0.5 eV too low on silicon, on average, and 0.5 eV too high on germanium. Barriers for holes were 0.7 eV too high on average, and Al₂O₃'s and HfO₂'s on silicon 0.9 to 2.3 eV too high. Nine of the alloy channels weren't compared, SiGe among them. The channel's gap, which the barrier for electrons subtracts, is unchecked, as are the density, the permittivity and the bonds.", "properties": {}}, "caveats": ["The potential feels no long-range field, and it sets where the ions near the interface end up, and so the interface's dipole. Melting eight pairs again in r²SCAN moved their mean barriers by up to 0.7 eV, and the standard errors leave that out.", "A stack has a gap if r²SCAN gives it over 0.3 eV at its one k-point. The others are averaged in, and the mean is unsound if they are the majority.", "By our own rule, a cell is partly crystallised if its cations' strongest Bragg peak is over half a perfect crystal's. Glassy ones have 0.15 to 0.4 of it, and some lie between.", "The hybrid's gaps of these glasses can miss those of real films by about 2 eV either way. Silica's is 9.9 eV against a measured 8.9 (Afanas'ev and Stesmans, 2000)."], "this_stack": {"electron_barrier_ev": -0.176, "hole_barrier_ev": 3.63, "r2scan_gap_at_one_k_point_ev": 1.019}, "mean_of_all_stacks": {"electron_barrier_ev": 0.021, "hole_barrier_ev": 3.433, "percent_with_a_gap": 100.0}, "partly_crystallised": false, "strongest_bragg_peak_of_the_cations": 0.233, "mean_atom_of_the_channel_faces": {"bonds_to_insulator_anions": 2.125, "bonds_to_insulator_cations": 0.125, "bonds_along_the_face": 0.0, "share_with_under_four_bonds": 0.0}, "largest_force_left_ev_angstrom": 0.432, "quench_ps": 15.0, "structure_from_learned_potential": {"lattice_angstrom": [[11.336, 0.0, 0.0], [0.0, 11.336, 0.0], [0.0, 0.0, 31.87]], "sites_fractional": [["Ga", 0.9554, 0.9726, 0.4462], ["Ga", 0.2834, 0.2501, 0.454], ["Ga", 0.0435, 0.5319, 0.4553], ["Ga", 0.2609, 0.7789, 0.4471], ["Ga", 0.5046, 0.9929, 0.4309], ["Ga", 0.7111, 0.2038, 0.4524], ["Ga", 0.5353, 0.5438, 0.4442], ["Ga", 0.7515, 0.7601, 0.4339], ["As", 0.1373, 0.3756, 0.4099], ["As", 0.38, 0.1357, 0.3971], ["As", 0.1176, 0.8822, 0.4018], ["As", 0.3762, 0.6356, 0.4029], ["As", 0.6279, 0.3737, 0.4068], ["As", 0.8664, 0.1276, 0.4033], ["As", 0.6295, 0.8742, 0.3883], ["As", 0.891, 0.6225, 0.4037], ["Ga", 0.0045, 0.2562, 0.3604], ["Ga", 0.2491, 0.0054, 0.3567], ["Ga", 0.0037, 0.7509, 0.3562], ["Ga", 0.2509, 0.4998, 0.3594], ["Ga", 0.5056, 0.2595, 0.3558], ["Ga", 0.7574, 0.0081, 0.3528], ["Ga", 0.495, 0.7458, 0.3532], ["Ga", 0.7559, 0.4968, 0.3594], ["As", 0.125, 0.125, 0.3113], ["As", 0.375, 0.375, 0.3113], ["As", 0.125, 0.625, 0.3113], ["As", 0.375, 0.875, 0.3113], ["As", 0.625, 0.125, 0.3113], ["As", 0.875, 0.375, 0.3113], ["As", 0.625, 0.625, 0.3113], ["As", 0.875, 0.875, 0.3113], ["Ga", 0.0, 0.0, 0.2668], ["Ga", 0.25, 0.25, 0.2668], ["Ga", 0.0, 0.5, 0.2668], ["Ga", 0.25, 0.75, 0.2668], ["Ga", 0.5, 0.0, 0.2668], ["Ga", 0.75, 0.25, 0.2668], ["Ga", 0.5, 0.5, 0.2668], ["Ga", 0.75, 0.75, 0.2668], ["As", 0.125, 0.375, 0.2223], ["As", 0.375, 0.125, 0.2223], ["As", 0.125, 0.875, 0.2223], ["As", 0.375, 0.625, 0.2223], ["As", 0.625, 0.375, 0.2223], ["As", 0.875, 0.125, 0.2223], ["As", 0.625, 0.875, 0.2223], ["As", 0.875, 0.625, 0.2223], ["Ga", 0.0, 0.25, 0.1779], ["Ga", 0.25, 0.0, 0.1779], ["Ga", 0.0, 0.75, 0.1779], ["Ga", 0.25, 0.5, 0.1779], ["Ga", 0.5, 0.25, 0.1779], ["Ga", 0.75, 0.0, 0.1779], ["Ga", 0.5, 0.75, 0.1779], ["Ga", 0.75, 0.5, 0.1779], ["As", 0.125, 0.125, 0.1334], ["As", 0.375, 0.375, 0.1334], ["As", 0.125, 0.625, 0.1334], ["As", 0.375, 0.875, 0.1334], ["As", 0.625, 0.125, 0.1334], ["As", 0.875, 0.375, 0.1334], ["As", 0.625, 0.625, 0.1334], ["As", 0.875, 0.875, 0.1334], ["Ga", 0.0025, 0.0012, 0.0889], ["Ga", 0.2545, 0.2453, 0.0882], ["Ga", 0.9952, 0.5036, 0.089], ["Ga", 0.2566, 0.7468, 0.0901], ["Ga", 0.4993, 0.0049, 0.0868], ["Ga", 0.7512, 0.2474, 0.0879], ["Ga", 0.5124, 0.49, 0.0875], ["Ga", 0.7557, 0.7411, 0.0871], ["As", 0.123, 0.3739, 0.05], ["As", 0.3784, 0.1306, 0.0385], ["As", 0.1378, 0.8796, 0.0485], ["As", 0.3902, 0.6224, 0.0469], ["As", 0.6333, 0.3607, 0.0373], ["As", 0.881, 0.1287, 0.0442], ["As", 0.638, 0.8802, 0.0457], ["As", 0.8771, 0.6166, 0.0385], ["Ga", 0.0053, 0.2594, 0.0008], ["Ga", 0.2666, 0.9824, 0.9992], ["Ga", 0.0205, 0.7563, 0.004], ["Ga", 0.2376, 0.5111, 0.0116], ["Ga", 0.518, 0.2282, 0.9875], ["Ga", 0.7837, 0.9809, 0.0014], ["Ga", 0.503, 0.7659, 0.0057], ["Ga", 0.7827, 0.4582, 0.991], ["Ga", 0.8887, 0.6277, 0.5405], ["O", 0.8425, 0.3159, 0.6731], ["Ga", 0.8005, 0.1932, 0.5554], ["O", 0.4404, 0.1236, 0.8267], ["O", 0.9121, 0.8521, 0.7079], ["O", 0.5977, 0.2637, 0.7815], ["O", 0.5411, 0.3919, 0.859], ["O", 0.8998, 0.3533, 0.968], ["Ga", 0.4355, 0.4153, 0.5278], ["Ga", 0.0621, 0.7986, 0.7249], ["Ga", 0.1802, 0.5298, 0.8537], ["Ga", 0.2775, 0.7639, 0.8196], ["Ga", 0.2503, 0.8824, 0.6481], ["Ga", 0.1498, 0.8866, 0.9038], ["Ga", 0.8385, 0.6027, 0.6403], ["O", 0.5045, 0.6329, 0.6041], ["O", 0.1986, 0.0302, 0.8694], ["Ga", 0.3296, 0.9778, 0.7441], ["Ga", 0.4393, 0.5191, 0.8296], ["Ga", 0.9117, 0.4442, 0.8288], ["O", 0.7322, 0.0434, 0.7651], ["O", 0.8184, 0.8833, 0.4679], ["Ga", 0.5825, 0.6843, 0.5183], ["O", 0.5785, 0.1078, 0.9573], ["O", 0.1505, 0.6501, 0.4713], ["O", 0.4322, 0.7409, 0.5389], ["O", 0.2622, 0.0452, 0.6389], ["O", 0.0875, 0.4347, 0.8193], ["Ga", 0.7828, 0.002, 0.8192], ["Ga", 0.1687, 0.1468, 0.9224], ["O", 0.5468, 0.7382, 0.9468], ["O", 0.956, 0.0512, 0.814], ["Ga", 0.9349, 0.8785, 0.6483], ["Ga", 0.8168, 0.9799, 0.7191], ["O", 0.2331, 0.6096, 0.8055], ["Ga", 0.6875, 0.0985, 0.915], ["O", 0.6725, 0.8946, 0.7055], ["O", 0.271, 0.5014, 0.9546], ["Ga", 0.698, 0.9572, 0.5029], ["O", 0.2049, 0.6956, 0.7263], ["O", 0.0114, 0.0082, 0.5001], ["Ga", 0.345, 0.0169, 0.8478], ["O", 0.4199, 0.691, 0.8364], ["Ga", 0.3545, 0.6537, 0.5808], ["O", 0.0592, 0.7804, 0.9443], ["Ga", 0.6431, 0.0691, 0.6376], ["Ga", 0.767, 0.7193, 0.8165], ["Ga", 0.2613, 0.378, 0.6011], ["Ga", 0.9928, 0.362, 0.5403], ["Ga", 0.1386, 0.5787, 0.7593], ["O", 0.6582, 0.4526, 0.7182], ["O", 0.786, 0.9924, 0.9428], ["O", 0.6943, 0.0531, 0.8611], ["Ga", 0.1, 0.5553, 0.6011], ["Ga", 0.2122, 0.1622, 0.6751], ["Ga", 0.5745, 0.876, 0.7508], ["O", 0.3973, 0.9002, 0.4598], ["O", 0.0018, 0.6621, 0.759], ["Ga", 0.4764, 0.2729, 0.8236], ["O", 0.3321, 0.9089, 0.7985], ["Ga", 0.6052, 0.1349, 0.7454], ["Ga", 0.9034, 0.8705, 0.9322], ["Ga", 0.2014, 0.3404, 0.788], ["O", 0.6184, 0.66, 0.6803], ["O", 0.8344, 0.7155, 0.923], ["O", 0.9155, 0.571, 0.6874], ["O", 0.0984, 0.8442, 0.6664], ["O", 0.9897, 0.928, 0.8881], ["O", 0.6875, 0.5095, 0.9403], ["O", 0.2178, 0.5241, 0.6395], ["Ga", 0.3455, 0.102, 0.5905], ["Ga", 0.0675, 0.073, 0.7607], ["Ga", 0.5357, 0.8014, 0.8456], ["O", 0.8326, 0.4485, 0.777], ["Ga", 0.5557, 0.5401, 0.6448], ["O", 0.8822, 0.2863, 0.841], ["Ga", 0.1807, 0.6489, 0.9407], ["O", 0.1859, 0.0981, 0.5648], ["Ga", 0.5322, 0.2692, 0.602], ["Ga", 0.711, 0.4564, 0.5676], ["Ga", 0.9311, 0.6169, 0.8919], ["O", 0.7676, 0.2393, 0.502], ["O", 0.4042, 0.5561, 0.6955], ["O", 0.3379, 0.4888, 0.5666], ["O", 0.2415, 0.1092, 0.4832], ["O", 0.8434, 0.3663, 0.5642], ["O", 0.7298, 0.263, 0.914], ["O", 0.0776, 0.291, 0.4986], ["O", 0.7922, 0.0156, 0.5452], ["Ga", 0.6764, 0.6658, 0.9208], ["O", 0.8582, 0.854, 0.8171], ["O", 0.484, 0.3481, 0.9457], ["Ga", 0.0591, 0.0963, 0.6001], ["O", 0.3932, 0.8747, 0.9839], ["Ga", 0.9059, 0.1745, 0.6752], ["O", 0.5604, 0.5227, 0.7888], ["O", 0.2193, 0.0947, 0.7287], ["O", 0.4862, 0.7365, 0.7468], ["O", 0.635, 0.6764, 0.4611], ["O", 0.272, 0.3083, 0.6614], ["O", 0.9412, 0.1015, 0.7264], ["O", 0.1817, 0.6687, 0.571], ["Ga", 0.6643, 0.8023, 0.6569], ["O", 0.1041, 0.398, 0.5834], ["O", 0.2183, 0.9931, 0.9446], ["O", 0.4511, 0.9085, 0.879], ["O", 0.6317, 0.854, 0.8042], ["O", 0.8907, 0.6191, 0.8354], ["Ga", 0.4127, 0.8329, 0.9286], ["O", 0.9782, 0.5178, 0.5104], ["O", 0.967, 0.1791, 0.563], ["O", 0.3654, 0.265, 0.5802], ["O", 0.8978, 0.8657, 0.9914], ["O", 0.6561, 0.6998, 0.8641], ["O", 0.5433, 0.3735, 0.6486], ["O", 0.5944, 0.9098, 0.6215], ["O", 0.3363, 0.871, 0.6994], ["O", 0.3558, 0.3717, 0.8027], ["O", 0.0201, 0.2017, 0.898], ["O", 0.624, 0.8424, 0.5332], ["Ga", 0.89, 0.3067, 0.9073], ["O", 0.1235, 0.1827, 0.9766], ["O", 0.389, 0.3344, 0.4825], ["Ga", 0.0084, 0.1859, 0.8406], ["O", 0.0581, 0.1611, 0.6529], ["O", 0.9655, 0.7703, 0.5307], ["O", 0.6164, 0.0633, 0.4685], ["Ga", 0.5939, 0.609, 0.7368], ["Ga", 0.3192, 0.9745, 0.5035], ["O", 0.1353, 0.6319, 0.9962], ["O", 0.2148, 0.8495, 0.5009], ["O", 0.1415, 0.8028, 0.8479], ["O", 0.3485, 0.809, 0.6118], ["O", 0.4882, 0.123, 0.6236], ["O", 0.3274, 0.4944, 0.8741], ["Ga", 0.6151, 0.3791, 0.9117], ["Ga", 0.6731, 0.4064, 0.7735], ["O", 0.7383, 0.6685, 0.7611], ["O", 0.5734, 0.3725, 0.5588], ["O", 0.185, 0.4327, 0.7378], ["O", 0.0917, 0.5862, 0.8966], ["O", 0.6441, 0.1723, 0.6912], ["Ga", 0.2752, 0.4559, 0.688], ["O", 0.822, 0.03, 0.6593], ["O", 0.0918, 0.9102, 0.769], ["Ga", 0.1269, 0.729, 0.5217], ["O", 0.489, 0.0187, 0.7454], ["Ga", 0.93, 0.9299, 0.543], ["O", 0.7293, 0.603, 0.5408], ["Ga", 0.3361, 0.3871, 0.9205], ["Ga", 0.0162, 0.8942, 0.8276], ["Ga", 0.6857, 0.3348, 0.6762], ["O", 0.9929, 0.9446, 0.5975], ["Ga", 0.8654, 0.5819, 0.7402], ["O", 0.6943, 0.1913, 0.6013], ["Ga", 0.4894, 0.8627, 0.5752], ["O", 0.2762, 0.2522, 0.902], ["O", 0.2754, 0.7599, 0.9142], ["Ga", 0.1036, 0.141, 0.5149], ["O", 0.813, 0.769, 0.6341], ["O", 0.4092, 0.9963, 0.5514], ["Ga", 0.3607, 0.7097, 0.7103], ["O", 0.1207, 0.2014, 0.7962], ["O", 0.5108, 0.5387, 0.5011], ["O", 0.8887, 0.4607, 0.8892], ["O", 0.9455, 0.5974, 0.5956], ["O", 0.7161, 0.5064, 0.6243]]}, "structure_after_r2scan": {"lattice_angstrom": [[11.336, 0.0, 0.0], [0.0, 11.336, 0.0], [0.0, 0.0, 31.87]], "sites_fractional": [["Ga", 0.9508, 0.9676, 0.4453], ["Ga", 0.2744, 0.2489, 0.4528], ["Ga", 0.037, 0.5265, 0.4551], ["Ga", 0.2536, 0.7712, 0.4472], ["Ga", 0.4982, 0.9905, 0.4298], ["Ga", 0.7074, 0.2045, 0.4509], ["Ga", 0.5277, 0.5393, 0.443], ["Ga", 0.7466, 0.7554, 0.4325], ["As", 0.1321, 0.3735, 0.4094], ["As", 0.3761, 0.1359, 0.397], ["As", 0.1145, 0.8796, 0.4024], ["As", 0.3711, 0.6325, 0.4024], ["As", 0.6249, 0.3726, 0.4064], ["As", 0.8645, 0.1262, 0.4035], ["As", 0.6254, 0.8727, 0.388], ["As", 0.8884, 0.6195, 0.4036], ["Ga", 0.0022, 0.254, 0.3599], ["Ga", 0.2468, 0.003, 0.3568], ["Ga", 0.0015, 0.7488, 0.356], ["Ga", 0.2476, 0.4971, 0.3588], ["Ga", 0.5044, 0.2579, 0.3554], ["Ga", 0.7556, 0.0065, 0.353], ["Ga", 0.4918, 0.743, 0.353], ["Ga", 0.7534, 0.4959, 0.3588], ["As", 0.125, 0.125, 0.3113], ["As", 0.375, 0.375, 0.3113], ["As", 0.125, 0.625, 0.3113], ["As", 0.375, 0.875, 0.3113], ["As", 0.625, 0.125, 0.3113], ["As", 0.875, 0.375, 0.3113], ["As", 0.625, 0.625, 0.3113], ["As", 0.875, 0.875, 0.3113], ["Ga", 0.0, 0.0, 0.2668], ["Ga", 0.25, 0.25, 0.2668], ["Ga", 0.0, 0.5, 0.2668], ["Ga", 0.25, 0.75, 0.2668], ["Ga", 0.5, 0.0, 0.2668], ["Ga", 0.75, 0.25, 0.2668], ["Ga", 0.5, 0.5, 0.2668], ["Ga", 0.75, 0.75, 0.2668], ["As", 0.125, 0.375, 0.2223], ["As", 0.375, 0.125, 0.2223], ["As", 0.125, 0.875, 0.2223], ["As", 0.375, 0.625, 0.2223], ["As", 0.625, 0.375, 0.2223], ["As", 0.875, 0.125, 0.2223], ["As", 0.625, 0.875, 0.2223], ["As", 0.875, 0.625, 0.2223], ["Ga", 0.0, 0.25, 0.1779], ["Ga", 0.25, 0.0, 0.1779], ["Ga", 0.0, 0.75, 0.1779], ["Ga", 0.25, 0.5, 0.1779], ["Ga", 0.5, 0.25, 0.1779], ["Ga", 0.75, 0.0, 0.1779], ["Ga", 0.5, 0.75, 0.1779], ["Ga", 0.75, 0.5, 0.1779], ["As", 0.125, 0.125, 0.1334], ["As", 0.375, 0.375, 0.1334], ["As", 0.125, 0.625, 0.1334], ["As", 0.375, 0.875, 0.1334], ["As", 0.625, 0.125, 0.1334], ["As", 0.875, 0.375, 0.1334], ["As", 0.625, 0.625, 0.1334], ["As", 0.875, 0.875, 0.1334], ["Ga", 0.0014, 0.0017, 0.089], ["Ga", 0.2517, 0.247, 0.0884], ["Ga", 0.9923, 0.5052, 0.0892], ["Ga", 0.2555, 0.7465, 0.0899], ["Ga", 0.4959, 0.0059, 0.0871], ["Ga", 0.7513, 0.2472, 0.087], ["Ga", 0.5103, 0.4908, 0.087], ["Ga", 0.752, 0.7429, 0.0868], ["As", 0.1196, 0.3757, 0.0503], ["As", 0.3684, 0.1259, 0.0384], ["As", 0.1304, 0.8745, 0.0484], ["As", 0.3863, 0.622, 0.0453], ["As", 0.6242, 0.3552, 0.0367], ["As", 0.8831, 0.1286, 0.0425], ["As", 0.6314, 0.8813, 0.045], ["As", 0.8687, 0.6132, 0.038], ["Ga", 0.0049, 0.2656, 0.9994], ["Ga", 0.2552, 0.9778, 0.9986], ["Ga", 0.0104, 0.7526, 0.0039], ["Ga", 0.2317, 0.5114, 0.0103], ["Ga", 0.502, 0.2219, 0.9872], ["Ga", 0.7788, 0.9805, 0.0017], ["Ga", 0.4936, 0.7696, 0.0047], ["Ga", 0.7708, 0.4532, 0.9907], ["Ga", 0.8838, 0.6201, 0.5397], ["O", 0.8134, 0.3044, 0.6706], ["Ga", 0.787, 0.1873, 0.5548], ["O", 0.4163, 0.111, 0.821], ["O", 0.8947, 0.8468, 0.7057], ["O", 0.5753, 0.2522, 0.7828], ["O", 0.5184, 0.3787, 0.86], ["O", 0.8874, 0.3494, 0.9676], ["Ga", 0.4211, 0.4208, 0.5284], ["Ga", 0.0447, 0.7875, 0.7221], ["Ga", 0.1583, 0.521, 0.8528], ["Ga", 0.2538, 0.7524, 0.8177], ["Ga", 0.231, 0.8799, 0.6456], ["Ga", 0.1315, 0.8831, 0.904], ["Ga", 0.8108, 0.5979, 0.6379], ["O", 0.4125, 0.6453, 0.6413], ["O", 0.1863, 0.0203, 0.8697], ["Ga", 0.3096, 0.9585, 0.7412], ["Ga", 0.4179, 0.5058, 0.8288], ["Ga", 0.8927, 0.4326, 0.8285], ["O", 0.7132, 0.0339, 0.765], ["O", 0.8136, 0.879, 0.4667], ["Ga", 0.5822, 0.6812, 0.5161], ["O", 0.5535, 0.1035, 0.9538], ["O", 0.1418, 0.6456, 0.4719], ["O", 0.4668, 0.7076, 0.5589], ["O", 0.2423, 0.0426, 0.6377], ["O", 0.0667, 0.4175, 0.822], ["Ga", 0.7629, 0.9915, 0.819], ["Ga", 0.1579, 0.1465, 0.92], ["O", 0.5337, 0.7349, 0.9456], ["O", 0.9359, 0.0393, 0.813], ["Ga", 0.9183, 0.8724, 0.6467], ["Ga", 0.7979, 0.9724, 0.7187], ["O", 0.2007, 0.602, 0.8038], ["Ga", 0.6704, 0.0911, 0.9148], ["O", 0.6559, 0.8849, 0.705], ["O", 0.2561, 0.4967, 0.9527], ["Ga", 0.6909, 0.9572, 0.4989], ["O", 0.1877, 0.6817, 0.7199], ["O", 0.0063, 0.9998, 0.4998], ["Ga", 0.328, 0.0028, 0.845], ["O", 0.3973, 0.6783, 0.8321], ["Ga", 0.3335, 0.6579, 0.589], ["O", 0.0426, 0.7742, 0.9431], ["Ga", 0.6273, 0.0619, 0.6376], ["Ga", 0.7461, 0.7063, 0.8151], ["Ga", 0.2528, 0.3754, 0.6035], ["Ga", 0.981, 0.3537, 0.5402], ["Ga", 0.1219, 0.5702, 0.7546], ["O", 0.6351, 0.4367, 0.72], ["O", 0.7723, 0.9898, 0.9428], ["O", 0.6747, 0.042, 0.861], ["Ga", 0.082, 0.5428, 0.604], ["Ga", 0.1921, 0.1525, 0.676], ["Ga", 0.5531, 0.8595, 0.7486], ["O", 0.3898, 0.8973, 0.4584], ["O", 0.9814, 0.6485, 0.7534], ["Ga", 0.4514, 0.2609, 0.8252], ["O", 0.3099, 0.8951, 0.796], ["Ga", 0.5802, 0.1208, 0.7479], ["Ga", 0.8868, 0.8633, 0.932], ["Ga", 0.1783, 0.3292, 0.7896], ["O", 0.619, 0.6432, 0.6795], ["O", 0.8156, 0.7096, 0.9208], ["O", 0.8805, 0.5508, 0.6845], ["O", 0.0799, 0.837, 0.6637], ["O", 0.9702, 0.9206, 0.8869], ["O", 0.6705, 0.5021, 0.9395], ["O", 0.196, 0.505, 0.6435], ["Ga", 0.3307, 0.0968, 0.5899], ["Ga", 0.0474, 0.0599, 0.7606], ["Ga", 0.5141, 0.7857, 0.8432], ["O", 0.8133, 0.4358, 0.7765], ["Ga", 0.5362, 0.5372, 0.6439], ["O", 0.8596, 0.275, 0.8405], ["Ga", 0.1646, 0.6442, 0.9394], ["O", 0.1722, 0.0947, 0.5639], ["Ga", 0.5199, 0.2625, 0.5995], ["Ga", 0.6972, 0.4512, 0.5613], ["Ga", 0.9124, 0.6085, 0.8908], ["O", 0.7557, 0.2393, 0.502], ["O", 0.3848, 0.5235, 0.7098], ["O", 0.346, 0.4903, 0.5748], ["O", 0.2319, 0.1054, 0.4816], ["O", 0.8306, 0.364, 0.5646], ["O", 0.7134, 0.2557, 0.914], ["O", 0.0598, 0.2829, 0.497], ["O", 0.7818, 0.01, 0.5426], ["Ga", 0.6589, 0.6573, 0.9195], ["O", 0.8358, 0.8425, 0.8163], ["O", 0.4648, 0.3429, 0.9461], ["Ga", 0.0455, 0.0937, 0.5996], ["O", 0.3819, 0.8753, 0.9815], ["Ga", 0.8869, 0.1686, 0.6752], ["O", 0.5433, 0.5113, 0.7905], ["O", 0.1981, 0.077, 0.7277], ["O", 0.4672, 0.7236, 0.7394], ["O", 0.6274, 0.6711, 0.4584], ["O", 0.2616, 0.2932, 0.6634], ["O", 0.9223, 0.0933, 0.7257], ["O", 0.1675, 0.6535, 0.5725], ["Ga", 0.6501, 0.7931, 0.6575], ["O", 0.0983, 0.3922, 0.5812], ["O", 0.1855, 0.9943, 0.9467], ["O", 0.4336, 0.8962, 0.8761], ["O", 0.6092, 0.8396, 0.8019], ["O", 0.8719, 0.609, 0.834], ["Ga", 0.3991, 0.8254, 0.9271], ["O", 0.9703, 0.5095, 0.5098], ["O", 0.9526, 0.1766, 0.5628], ["O", 0.3516, 0.2608, 0.5805], ["O", 0.8867, 0.8617, 0.9908], ["O", 0.6347, 0.6861, 0.8625], ["O", 0.5336, 0.3708, 0.6454], ["O", 0.5819, 0.9012, 0.6206], ["O", 0.3174, 0.8569, 0.695], ["O", 0.3348, 0.3613, 0.802], ["O", 0.0036, 0.1931, 0.8971], ["O", 0.6002, 0.847, 0.525], ["Ga", 0.8741, 0.2992, 0.9082], ["O", 0.1313, 0.2189, 0.9709], ["O", 0.3661, 0.34, 0.4845], ["Ga", 0.9855, 0.1753, 0.84], ["O", 0.0389, 0.1582, 0.6525], ["O", 0.9589, 0.7645, 0.5311], ["O", 0.6117, 0.0652, 0.4655], ["Ga", 0.5671, 0.5907, 0.7367], ["Ga", 0.3103, 0.9723, 0.5014], ["O", 0.1294, 0.6325, 0.9956], ["O", 0.2207, 0.8351, 0.5037], ["O", 0.122, 0.7962, 0.8474], ["O", 0.3165, 0.8263, 0.6016], ["O", 0.4739, 0.1161, 0.6224], ["O", 0.3065, 0.4885, 0.8727], ["Ga", 0.5965, 0.3702, 0.9125], ["Ga", 0.6535, 0.3935, 0.7757], ["O", 0.7157, 0.6542, 0.7602], ["O", 0.5606, 0.3651, 0.5552], ["O", 0.1566, 0.4158, 0.7388], ["O", 0.073, 0.5812, 0.8958], ["O", 0.6161, 0.1606, 0.6929], ["Ga", 0.2601, 0.4352, 0.6922], ["O", 0.7993, 0.0263, 0.659], ["O", 0.0687, 0.8961, 0.7674], ["Ga", 0.1201, 0.7224, 0.523], ["O", 0.4683, 0.002, 0.7429], ["Ga", 0.9196, 0.9243, 0.5418], ["O", 0.7254, 0.5967, 0.5335], ["Ga", 0.3178, 0.3792, 0.9195], ["Ga", 0.9937, 0.8814, 0.8275], ["Ga", 0.6579, 0.3185, 0.6801], ["O", 0.9753, 0.9437, 0.5969], ["Ga", 0.8416, 0.5683, 0.7383], ["O", 0.6768, 0.1807, 0.5989], ["Ga", 0.4822, 0.8667, 0.5732], ["O", 0.2676, 0.2453, 0.8957], ["O", 0.2588, 0.7578, 0.9136], ["Ga", 0.0948, 0.1358, 0.5134], ["O", 0.7968, 0.7652, 0.632], ["O", 0.4015, 0.9977, 0.549], ["Ga", 0.3479, 0.6861, 0.699], ["O", 0.0991, 0.1887, 0.7956], ["O", 0.4949, 0.5425, 0.4998], ["O", 0.872, 0.4517, 0.8884], ["O", 0.9287, 0.588, 0.5959], ["O", 0.6783, 0.5325, 0.6123]]}, "definitions": "The barrier for holes is the channel's valence edge less the insulator's, and that for electrons is the insulator's conduction edge less the channel's. By our own rule, the glass's valence edge passes over one filled level for every 20 anions, which in oxides usually puts it 0.2 to 0.7 eV under the highest, and with nitrogen can put it further. Its conduction edge passes over up to as many empty levels that are spread over fewer than ten atoms.", "run_times": ["r²SCAN and HSE06 on the channel's crystal in our DFT code (8 atoms): 46 s on 16 vCPUs (Intel Xeon).", "melt, quench and vibrations of the glass with PET-MAD, 6 runs (125 atoms): 2,142 to 2,286 s each on 4 vCPUs (AMD EPYC).", "r²SCAN relaxation of the glass in our DFT code, 6 runs (125 atoms): 135 to 645 s each on 16 vCPUs (AMD EPYC, Intel Xeon).", "levels of the glass in our DFT code, once with HSE06 and twice with dielectric-dependent PBE0, 6 runs (125 atoms): 434 to 827 s each on 16 vCPUs (AMD EPYC).", "melt and quench of the insulator on the channel with PET-MAD, 10 runs (255 atoms): 990 to 4,998 s each on 16 vCPUs (AMD EPYC).", "r²SCAN relaxation of the stack in our DFT code, 10 runs (255 atoms): 244 to 381 s each on 16 vCPUs (AMD EPYC, Intel Xeon)."]}